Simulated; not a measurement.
{"formula": "YPd2Bi", "space_group": "Fm-3m", "property": "barrier to an atom's migration", "of": {"atom": "Pd", "mechanism": "vacancy", "path": "the easiest"}, "method": {"name": "a search for hops in the learned potential PET-MAD, which gave no path to be calculated in r²SCAN", "program": "UPET 0.3.1 and ASE 3.30", "known_error": "For vacancies in eight pure metals in our tests, plain r²SCAN missed measured barriers by 0.12 eV on average."}, "notes": ["Within one search, any second potential only recalculates the energies, with no atom moved, and its figures aren't given here.", "The values leave out spin–orbit coupling."], "values": {"barrier_eV": null}, "structure": {"cell": {"a": 6.893}, "sites": [["Y", "4a", 0, 0, 0], ["Pd", "8c", 0.25, 0.25, 0.25], ["Bi", "4b", 0.5, 0.5, 0.5]], "relaxed_in": "r²SCAN", "starting_structure": "a calculated one from the Materials Project"}, "ground_state": {"method": "r²SCAN", "program": "dft", "energy_above_hull_meV_per_atom": 107, "magnetic_order": "none"}, "notes_on_the_results": {"notes": ["No barrier is given, since the perfect crystal is unstable in the learned potential PET-MAD: relaxed from small random shifts, its atoms end up to 0.3 Å from their sites, and its energy falls by 15 meV per atom, which is too far for the search to follow hops between those sites. That rests on structures that the potential relaxed and DFT didn't."]}, "run_times": {"this_property": ["The learned potential PET-MAD, relaxations and nudged elastic bands for a vacancy's hops, unfinished (63 atoms): 29 s on 16 vCPUs (AMD EPYC)."]}}